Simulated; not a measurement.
{"formula": "Ti3Fe2Ga3", "space_group": "P-62m", "property": "orbital make-up of the electronic states", "method": {"name": "r²SCAN, with Löwdin's projections of the states", "program": "our DFT code", "known_error": "In our tests on 61 crystals, our DFT code and VASP agreed within 0.05 eV on a centre and 1 point on a share nine times in ten, but another choice of orbitals often changes a share by 10 to 60% of itself, and typically moves a centre by 0.1 eV, or by 0.3 for an early metal's d and 0.7 for a metal's p."}, "notes": ["Our DFT code projects the states on free atoms' orbitals, made orthogonal by Löwdin's method, and our own script averages over energy, so counts and shares are approximate.", "A shell's centre is the mean energy of the middle 80% of its filled states, over all its element's atoms, and its marks are the means around their 10% and 90% points. Its count includes its share of the bonds, so a formally empty shell has one too.", "Energies are from the Fermi level, and states are counted down to −12 eV, or −17 for Ti 3d, Ga 4s and Ga 4p. A shell may have gaps between its marks, so its centre is a mean and needn't be a level. Weight in a distant band can pull a mark far out, and the centre too.", "Densities of states are of both spins, and are converged to about 5%, except beside narrow peaks and in dips. Those at the Fermi level are averaged over about 0.1 eV, so beside a steep edge they take in its tail.", "The rest of the states lies in shells that aren't named, such as most elements' outer s, or in no orbital, as between the atoms. Most metals' empty p shells aren't projected on, so their neighbours' counts and shares take in part of that weight.", "The remaining notes are on the crystal's structure and ground state.", "r²SCAN puts the magnetic metals Cr, Fe and Co too low in energy beside many of their compounds, so one that has been made can seem unstable, most of all where that element is among its competing phases.", "r²SCAN can give a metal moments that are too large, or that the real one lacks, and can choose the wrong order."], "structure": {"cell": {"a": 6.645, "c": 3.067}, "sites": [["Ti", "3f", 0.4202, 0, 0], ["Fe", "2d", "1/3", "2/3", 0.5], ["Ga", "3g", 0.7652, 0, 0.5]], "relaxed_in": "r²SCAN", "starting_structure": "a calculated one, made by putting other elements into a structure from the Materials Project or the Crystallography Open Database and relaxing it with the learned potential PET-OMat"}, "values": {"filled_shells": {"Ti 3d": {"electrons_per_atom": 3.0, "centre_eV": -1.92, "lower_mark_eV": -4.4, "upper_mark_eV": -0.4}, "Fe 3d": {"electrons_per_atom": 6.8, "centre_eV": -2.26, "lower_mark_eV": -3.6, "upper_mark_eV": -0.7}, "Ga 4s": {"electrons_per_atom": 1.1, "centre_eV": -6.92, "lower_mark_eV": -9.5, "upper_mark_eV": -2.9}, "Ga 4p": {"electrons_per_atom": 2.4, "centre_eV": -3.25, "lower_mark_eV": -7.3, "upper_mark_eV": -0.8}}, "states_at_the_fermi_level_per_eV_per_atom": 0.6, "mean_states_per_eV_per_atom_in_ranges_from_the_fermi_level": {"−1.5 to 0 eV": 0.82, "−0.3 to 0 eV": 0.57, "0 to 0.3 eV": 0.65, "0 to 1.5 eV": 0.66}, "shares_at_the_fermi_level_percent": {"Ti 3d": 38, "Fe 3d": 37, "Ga 4p": 15, "Ga 4s": 2, "the rest": 7}, "states_at_the_fermi_level_per_eV_per_atom_of_its_element": {"Ti 3d": 0.61, "Fe 3d": 0.89, "Ga 4s": 0.035, "Ga 4p": 0.24}}, "ground_state": {"method": "r²SCAN", "program": "our DFT code", "energy_above_hull_meV_per_atom": 88, "magnetic_order": "ferrimagnetic"}, "notes_on_the_results": {"notes": ["Within 1.5 eV of the Fermi level the density of states, per eV and atom and averaged over about 0.1 eV, is highest (1.17) at −1.20 eV. Within 1.5 eV of the Fermi level it is lowest (0.50) at +0.85 eV."]}, "run_times": {"this_property": ["Our DFT code, r²SCAN single point with density of states (8 atoms, 432 k-points, 3,024-point k-mesh for the density of states, spin-polarised): 43 s on 16 vCPUs (AMD EPYC)."]}}